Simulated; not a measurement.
{"subject": "Segregation of Cu to the coincidence interface of Ru(0001) with bcc Ta(110)", "series": ["Guests at the coincidence interface of Ru(0001) with bcc Ta(110), in which the guest changes", "Cu at the interfaces of Ru (hcp), in which the other material or the faces that meet changes"], "method": "Plane-wave PAW r²SCAN, at a cutoff of 450 eV, with no spin–orbit coupling, zero-point energy or entropy. The periodic cell has 124 sites and one guest for every 0.76 nm² of the interface, 8.1 Å from its images. Its size is fixed, and its second interface, whose atoms are held, is 15.1 Å away across the Ru. The learned potential PET-MAD proposed forms at the interface from 27 starts. r²SCAN relaxed 7 of those forms, mostly the likeliest to be lowest. The perfect crystal, in a cell of 96 sites, was searched likewise. The starts had the guest both on sites and in holes, and an atom that it replaces goes to the perfect crystal. A guest beside a vacancy wasn't tried, and a large one may lie lower there. Nor was it tried on the sites of the Ta or inside that, where it may lie lower. Relaxations ran to 0.015 eV/Å, looser than the program's default, on 5 k-points with a Gaussian smearing of 0.25 eV. Each energy is a single point on 31 k-points, at a smearing of 0.15 eV, with a search for lower electronic states, extrapolated to no smearing. In those the program solves a few k-points and interpolates to the rest, which isn't its default, and the search's trials take a coarser mesh. The other cells' meshes are about as dense. The other methods are such single points on r²SCAN's lowest structures, scaled to their own volume of Ru: PBEsol (360 eV, lengths × 0.9954) and RPBE (360 eV, lengths × 1.0116). Neighbours are an element's atoms up to 1.25 times as far as its nearest. A segregation energy is a form's energy less that of the guest's lowest form in the perfect crystal, so a negative one means that the interface binds it. Whether the guest would dissolve or precipitate isn't tested.", "known_errors": "In our tests on 6 cases at interfaces, twice the area moved the lowest segregation energy by 0.04 eV on average (8% of the mean size, and at most 0.11 eV), and the change in the work of separation by 0.07 eV on average (8% of the mean size, and at most 0.18 eV). Harder searches on other potentials found a form over 0.05 eV lower, in the bulk or at the interface, in none of 20 random cases, and on the faces in 4 of 20. None of those tests had a compound wire or SiO2. ", "lab_check": "Too few measurements could be compared to pass or fail our segregation energies at interfaces. Against the only one, a loosely measured enthalpy at Al's interface with Al₂O₃, r²SCAN bound the guest too weakly, by 57% of the measured size.", "clean_interface": {"method": "r²SCAN", "surface_cells_of_wire_and_partner": [6, 5], "angle_between_their_shortest_lattice_vectors_deg": 19.5, "wire_strain_percent": 0, "partner_principal_strains_percent": [0.2, -1.8], "wire_thickness_A": 15.1, "partner_thickness_A": 9.4, "wire_atoms_in_a_full_layer": 12, "wire_atoms_added_at_the_interface": 0, "wires_outer_layers": [{"atoms": 12, "spacing_from_the_partners_first_layer_A": 2.3}], "pairs_across_the_interface": {"Ru-Ta": {"shortest_A": 2.49, "within_3.79_A": {"pairs_per_nm2": 57.9, "mean_A": 3.06}}}, "work_of_separation_J_m2": 5.22, "work_of_parting_one_layer_within_the_wire_J_m2": 4.83, "found_by": "learned potentials' searches over translations and the number of the wire's atoms, with the lowest forms relaxed in r²SCAN. The orientation and termination were chosen, and the interface was kept sharp."}, "in_the_perfect_crystal": [{"form": "in place of Ru", "r²SCAN": {"site_without_the_guest": {"neighbours": "12 Ru at a mean 2.67 Å", "Voronoi_volume_A3": 13.5}, "guest_to_neighbours_A": {"Ru": [2.65, 2.65, 2.65, 2.65, 2.65, 2.65, 2.71, 2.71, 2.71, 2.71, 2.71, 2.71]}, "guest_Voronoi_volume_A3": 13.6, "largest_move_of_the_host_A": 0.02, "guest_Bader_charge_e": 0.07}}], "at_the_interface": [{"form": "in place of Ru, 1.1 Å from the plane (the roomiest site)", "such_places_per_nm2": 2.63, "r²SCAN": {"site_without_the_guest": {"neighbours": "1 Ta at a mean 2.49 Å and 9 Ru at a mean 2.70 Å", "Voronoi_volume_A3": 14.6}, "guest_to_neighbours_A": {"Ta": [2.51], "Ru": [2.54, 2.56, 2.65, 2.66, 2.67, 2.71, 2.72, 2.73, 2.8]}, "guest_Voronoi_volume_A3": 14.3, "largest_move_of_the_host_A": 0.13}}, {"form": "in place of Ru, 1.2 Å from the plane", "such_places_per_nm2": 2.63, "r²SCAN": {"site_without_the_guest": {"neighbours": "1 Ta at a mean 2.49 Å and 9 Ru at a mean 2.69 Å", "Voronoi_volume_A3": 14.5}, "guest_to_neighbours_A": {"Ta": [2.51], "Ru": [2.53, 2.6, 2.62, 2.64, 2.68, 2.71, 2.71, 2.72, 2.79]}, "guest_Voronoi_volume_A3": 14.3, "largest_move_of_the_host_A": 0.09}}, {"form": "in place of Ru, 1.2 Å from the plane", "such_places_per_nm2": 2.63, "r²SCAN": {"site_without_the_guest": {"neighbours": "9 Ru at a mean 2.69 Å and 3 Ta at a mean 2.88 Å", "Voronoi_volume_A3": 14.2}, "guest_to_neighbours_A": {"Ru": [2.56, 2.6, 2.62, 2.65, 2.69, 2.7, 2.78, 2.82, 2.82], "Ta": [2.61, 2.96, 3.03]}, "guest_Voronoi_volume_A3": 14.2, "largest_move_of_the_host_A": 0.1, "guest_Bader_charge_e": -0.16}}, {"form": "in place of Ru, 1.1 Å from the plane", "such_places_per_nm2": 2.63, "r²SCAN": {"site_without_the_guest": {"neighbours": "9 Ru at a mean 2.69 Å and 3 Ta at a mean 2.88 Å", "Voronoi_volume_A3": 14.4}, "guest_to_neighbours_A": {"Ru": [2.63, 2.63, 2.68, 2.68, 2.68, 2.71, 2.73, 2.77, 2.78], "Ta": [2.7, 2.79, 3.05]}, "guest_Voronoi_volume_A3": 14.4, "guest_Bader_charge_e": -0.15}}, {"form": "in place of Ru, 1.1 Å from the plane", "such_places_per_nm2": 2.63, "r²SCAN": {"site_without_the_guest": {"neighbours": "9 Ru at a mean 2.68 Å and 3 Ta at a mean 2.88 Å", "Voronoi_volume_A3": 14.3}, "guest_to_neighbours_A": {"Ru": [2.61, 2.63, 2.66, 2.66, 2.67, 2.7, 2.71, 2.79, 2.79], "Ta": [2.69, 2.8, 3.09]}, "guest_Voronoi_volume_A3": 14.3, "largest_move_of_the_host_A": 0.07, "guest_Bader_charge_e": -0.15}}, {"form": "in place of Ru, 1.2 Å from the plane", "such_places_per_nm2": 2.63, "r²SCAN": {"site_without_the_guest": {"neighbours": "3 Ta at a mean 2.90 Å and 9 Ru at a mean 2.69 Å", "Voronoi_volume_A3": 14.2}, "guest_to_neighbours_A": {"Ru": [2.55, 2.6, 2.63, 2.66, 2.68, 2.68, 2.74, 2.78, 2.84], "Ta": [2.58, 3.01, 3.16]}, "guest_Voronoi_volume_A3": 14.2, "largest_move_of_the_host_A": 0.07, "guest_Bader_charge_e": -0.15}}, {"form": "in place of Ru, 3.3 Å from the plane (the tightest site)", "such_places_per_nm2": 2.63, "r²SCAN": {"site_without_the_guest": {"neighbours": "12 Ru at a mean 2.67 Å", "Voronoi_volume_A3": 13.4}, "guest_to_neighbours_A": {"Ru": [2.62, 2.62, 2.63, 2.63, 2.64, 2.66, 2.67, 2.68, 2.71, 2.72, 2.74, 2.75]}, "guest_Voronoi_volume_A3": 13.5, "largest_move_of_the_host_A": 0.04, "guest_Bader_charge_e": 0.06}}], "cohesion": {"method": "The cell is parted between its two materials by 13 Å of vacuum, with a dipole correction, and relaxed. The change in the work of separation is the guest's energy on the faces less that in its lowest form at the interface (Rice and Wang's measure), so a positive one strengthens it and a negative one embrittles it. This is ideal brittle parting, with no plasticity, and it matters only as far as the guest gathers there. r²SCAN relaxed 5 of the potential's forms on the faces. The two materials stay joined at the cell's second interface.", "lab_check": "This sort missed its lab check, of the sign of a guest's effect on adhesion. With the guest in the lowest form that counted on either face, r²SCAN (in some cases r²SCAN+rVV10) had the right sign in 12 of 13 cases where it lowers a measured adhesion, and in 6 of 11 where it raises one (3 of 11 before we found values on oxides' faces unsound, and stopped counting them). With the guest kept on the wire's face those were 9 of 13 and 9 of 11. Most of the measurements are loose, and a bare face can be far more reactive than a real one.", "doubts": ["Some of these results are doubtful; see the notes after them."], "with_the_guest_on_the_face_of_the_wire": {"form": "in place of Ru, in the outermost plane of the face of Ru", "r²SCAN": {"site_without_the_guest": {"neighbours": "9 Ru at a mean 2.66 Å"}, "guest_to_neighbours_A": {"Ru": [2.66, 2.66, 2.66, 2.7, 2.7, 2.72, 2.72, 2.74, 2.74]}, "largest_move_of_the_host_A": 0.04, "guest_Bader_charge_e": 0.01, "change_in_work_function_eV": -0.04}, "change_in_work_of_separation_eV_per_guest": {"r²SCAN": -0.42, "PBEsol": -0.43, "RPBE": -0.46}}, "with_the_guest_on_the_face_of_the_other_material": {"form": "added, 1.9 Å beyond the outermost plane of the face of Ta", "r²SCAN": {"guest_to_neighbours_A": {"Ta": [2.56, 2.56, 2.92, 2.92]}, "largest_move_of_the_host_A": 0.08, "guest_Bader_charge_e": -0.45, "change_in_work_function_eV": -0.3}}, "notes_on_the_results": {"doubts": ["The clean Ru parts more easily within itself, so this isn't where the joint would break, and its own atoms may also gain by staying on the other face."]}}, "structure": {"about": "The lowest form at the interface, relaxed in r²SCAN, in Å, from the guest outwards. The interface is normal to z.", "cell": [[-4.056, 7.026, 0.0], [-6.76, -7.026, 0.0], [-0.544, -0.341, 24.447]], "atoms": "Cu 0.00 0.00 0.00; Ta -0.58 0.54 2.38; Ru -0.08 -1.51 -2.04; Ru 1.28 0.85 -2.04; Ru -1.41 0.84 -2.08; Ru 2.66 0.13 0.15; Ru -1.47 -2.22 0.18; Ru 1.32 -2.36 0.17; Ru 1.17 2.45 0.17; Ru -2.73 0.14 0.11; Ru -1.51 2.36 0.10; Ta 0.00 -2.31 2.43; Ta 2.44 -0.96 2.43; Ru 2.60 -1.47 -1.99; Ta 1.97 1.89 2.45; Ru -2.79 -1.48 -2.00; Ru -0.11 3.19 -2.01; Ta -2.98 -0.92 2.41; Ru -0.07 0.06 -4.13; Ta -1.00 3.30 2.43; Ru 1.24 -3.84 -2.02; Ru -1.46 -3.82 -2.01; Ru 4.00 0.83 -2.02; Ru -0.18 -4.55 0.15; Ru 2.60 3.17 -2.01; Ru 3.91 2.37 0.13; Ta -3.44 1.88 2.44; Ru -4.14 0.86 -2.02; Ru -0.12 4.80 0.15; Ta 0.91 -0.19 4.77; Ru 1.28 -2.28 -4.12; Ru 2.63 0.07 -4.12; Ru -1.44 -2.27 -4.12; Ru 1.27 2.42 -4.13; Ru -2.78 0.07 -4.13; Ru -1.44 2.41 -4.13; Ta -2.40 -3.66 2.44; Ta -1.49 -1.60 4.79; Ta -2.03 1.21 4.77; Ru 2.64 4.67 0.14; Ru -5.38 0.00 0.11; Ta 4.79 0.58 2.44; Ta 0.41 2.60 4.81; Ta 1.34 4.76 2.41; Ta 1.48 -2.99 4.79; Ta 3.36 1.22 4.79; Ru 1.27 5.51 -2.01; Ru -0.09 -4.61 -4.12; Ru 3.97 2.40 -4.11; Ru -0.09 4.75 -4.11; Ru -0.07 -1.50 -6.26; Ru 1.28 0.85 -6.27; Ru -1.42 0.85 -6.27; Ta -4.49 -0.18 4.79; Ta -0.94 -4.42 4.81; Ru 5.34 0.06 -4.12; Ru 2.63 4.75 -4.11; Ta 2.82 4.05 4.80; Ru 2.63 -1.50 -6.25; Ru -2.78 -1.50 -6.26; Ru -0.07 3.19 -6.26; Ta -0.57 0.49 7.12; Ta -0.14 5.42 4.79; Ru 1.28 -3.83 -6.27; Ru 3.99 0.85 -6.26; Ta -0.02 -2.31 7.11; Ru -1.43 -3.84 -6.27; Ru 2.63 3.19 -6.27; Ru -4.13 0.85 -6.26; Ta 2.39 -0.88 7.13; Ta 1.84 1.92 7.13; Ta -3.02 -0.89 7.13; Ta -1.11 3.32 7.13; Ta -3.56 1.92 7.12; Ru -0.06 0.07 -8.40; Ta -2.46 -3.70 7.14; Ru 1.28 5.53 -6.25; Ta 4.84 0.50 7.13; Ta 1.33 4.72 7.11; Ru 1.28 -2.27 -8.41; Ru 2.65 0.06 -8.41; Ru -1.42 -2.28 -8.41; Ru 1.30 2.40 -8.40; Ru -2.76 0.06 -8.42; Ru -1.41 2.41 -8.41; Ta 0.87 -0.18 9.51; Ru -0.05 -4.63 -8.40; Ru 4.00 2.41 -8.41; Ru -0.07 4.75 -8.41; Ta -1.49 -1.59 9.50; Ta -2.12 1.15 9.49; Ta 0.27 2.66 9.49; Ru 5.34 0.07 -8.41; Ru 2.63 4.76 -8.41; Ta 1.51 -3.05 9.46; Ta 3.29 1.15 9.49; Ta -1.08 -4.36 9.49; Ta -4.54 -0.18 9.51; Ru -0.08 -1.48 -10.52; Ru 1.30 0.83 -10.52; Ru -1.41 0.86 -10.52; Ta -3.90 -3.05 9.46; Ta -0.14 5.44 9.50; Ru 2.63 -1.51 -10.52; Ru -0.03 3.18 -10.49; Ru -2.78 -1.51 -10.52; Ru -1.38 -3.85 -10.49; Ru 1.30 -3.82 -10.51; Ru 3.99 0.86 -10.52; Ru 2.65 3.20 -10.51; Ru -4.11 0.83 -10.51; Ru -0.62 -0.23 11.79; Ru 1.27 5.54 -10.52; Ru 2.16 -0.33 11.77; Ru 0.86 1.99 11.82; Ru 0.66 -2.57 11.76; Ru -1.90 2.15 11.80; Ru -3.25 -0.33 11.77; Ru -1.99 -2.67 11.80; Ru 3.51 2.15 11.80; Ru -0.64 4.36 11.80; Ru 4.78 -0.23 11.79; Ru 2.01 4.46 11.76; Ru -0.49 -5.03 11.82"}, "run_times": ["relaxations with the learned potential PET-MAD, which propose the guest's sites, 3 runs (96 to 124 atoms): 80 to 236 s each on 16 vCPUs (AMD EPYC).", "r²SCAN relaxation, 12 runs (96 to 124 atoms): 79 to 952 s each on 8 vCPUs (AMD EPYC, Intel Xeon).", "r²SCAN single point, with a search for lower electronic states, in the DFT code, 2 runs (96 atoms): 659 to 863 s each on 8 vCPUs (AMD EPYC).", "PBEsol stresses of the perfect crystal, for its lattice, in the DFT code (2 atoms): 13 s on 16 vCPUs (AMD EPYC).", "PBEsol single point, with a search for lower electronic states, in the DFT code, 2 runs (96 atoms): 295 to 417 s each on 8 vCPUs (AMD EPYC).", "RPBE stresses of the perfect crystal, for its lattice, in the DFT code (2 atoms): 13 s on 16 vCPUs (AMD EPYC).", "RPBE single point, with a search for lower electronic states, in the DFT code, 2 runs (96 atoms): 255 to 420 s each on 8 vCPUs (AMD EPYC).", "r²SCAN single point, with a search for lower electronic states, in the DFT code, 8 runs (124 atoms): 836 to 1,907 s each on 16 vCPUs (AMD EPYC, Intel Xeon).", "PBEsol single point, with a search for lower electronic states, in the DFT code, 5 runs (124 to 125 atoms): 380 to 1,475 s each on 16 vCPUs (AMD EPYC, Intel Xeon).", "RPBE single point, with a search for lower electronic states, in the DFT code, 5 runs (124 to 125 atoms): 409 to 1,508 s each on 16 vCPUs (AMD EPYC, Intel Xeon).", "r²SCAN relaxation, in which at least one calculation stopped for want of memory, 7 runs: 305 to 924 s each on 8 vCPUs (AMD EPYC, Intel Xeon).", "r²SCAN relaxation (124 atoms): 16 s on one H200.", "r²SCAN relaxation, 6 runs (124 to 125 atoms): 406 to 1,384 s each on 16 vCPUs (Intel Xeon, Intel Xeon 6975P-C, Intel Xeon Platinum 8259CL).", "r²SCAN single point, with a search for lower electronic states, in the DFT code (124 atoms): 65 s on one H200.", "r²SCAN single point, with a search for lower electronic states, in the DFT code, 2 runs (124 to 125 atoms): 77 to 78 s each on one H100."]}